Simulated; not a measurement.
{"material": "amorphous Ti₀.₆Al₀.₄O₁.₁N₀.₄₇ on Si", "family": "amorphous insulators on silicon, germanium and other cubic channels", "design": {"channel": "Si", "host": "Ti", "guest": "Al", "share": 0.4, "nitrogen": 0.3}, "what": "one periodic stack of amorphous Ti₀.₆Al₀.₄O₁.₁N₀.₄₇ and Si(001), with two interfaces", "formula": "Al20Ti30N28O64Si88", "method": "A stack is periodic, with two abrupt interfaces on Si(001), and has no native oxide, interlayer, hydrogen or fixed charge. The insulator has just enough extra anions to take the electrons of the faces' cut bonds. The insulator was melted and quenched between the faces by the learned potential PET-MAD, with every mass set to 25 u, under restraints that keep the channel whole, its back bonds free of anions, the anions apart and the film unpolarised. Then r²SCAN relaxed it for up to about eight steps at one k-point, with the channel's inner planes held, and lined up the two sides by the potentials at their atoms. The insulator's edges are medians over 6 cells of the glass alone, which PET-MAD quenched and r²SCAN relaxed. They are from PBE0 with 1/ε∞ of exact exchange, in one snapshot of PET-MAD's zero-point and 300 K vibrations. The channel's edges are HSE06's at r²SCAN's lattice, with the valence edge raised as spin–orbit coupling raises r²SCAN's. The code is our DFT code, but for the channel's lattice and spin–orbit shift and the glass's ε∞, which are VASP's.", "check_against_measurements": {"summary": "This method failed its check, against internal photoemission from one group on 12 channels and photoemission from seven groups on silicon. Between channels, a change in the insulator's conduction edge over the channel's valence edge was 0.68 eV off (root mean square), where 0.5 was allowed and predicting no change gives 0.70. A change of insulator was 0.69 eV off for electrons, against 0.64, and 0.87 for holes, against 0.92. Without silica, both were about twice as far off as predicting no change. Against internal photoemission, the conduction edges of insulators other than silica lay 0.5 eV too low on silicon, on average, and 0.5 eV too high on germanium. Barriers for holes were 0.7 eV too high on average, and Al₂O₃'s and HfO₂'s on silicon 0.9 to 2.3 eV too high. Nine of the alloy channels weren't compared, SiGe among them. The channel's gap, which the barrier for electrons subtracts, is unchecked, as are the density, the permittivity and the bonds.", "properties": {}}, "caveats": ["The potential feels no long-range field, and it sets where the ions near the interface end up, and so the interface's dipole. Melting eight pairs again in r²SCAN moved their mean barriers by up to 0.7 eV, and the standard errors leave that out.", "A stack has a gap if r²SCAN gives it over 0.3 eV at its one k-point. The others are averaged in, and the mean is unsound if they are the majority.", "By our own rule, a cell is partly crystallised if its cations' strongest Bragg peak is over half a perfect crystal's. Glassy ones have 0.15 to 0.4 of it, and some lie between.", "The hybrid's gaps of these glasses can miss those of real films by about 2 eV either way. Silica's is 9.9 eV against a measured 8.9 (Afanas'ev and Stesmans, 2000)."], "against_photoemission": "This very pair wasn't compared. In the check's TiO₂ on Si, the barrier for holes is 1.13 eV above one group's measured value. Nitrogen moves the valence edge, and this design may miss by another amount.", "this_stack": {"electron_barrier_ev": null, "hole_barrier_ev": null, "r2scan_gap_at_one_k_point_ev": 0.02}, "mean_of_all_stacks": {"electron_barrier_ev": null, "hole_barrier_ev": null, "percent_with_a_gap": 10.0}, "partly_crystallised": false, "strongest_bragg_peak_of_the_cations": 0.27, "mean_atom_of_the_channel_faces": {"bonds_to_insulator_anions": 1.875, "bonds_to_insulator_cations": 0.312, "bonds_along_the_face": 0.125, "share_with_under_four_bonds": 0.0}, "largest_force_left_ev_angstrom": 0.077, "quench_ps": 14.7, "structure_from_learned_potential": {"lattice_angstrom": [[10.88, 0.0, 0.0], [0.0, 10.88, 0.0], [0.0, 0.0, 30.474]], "sites_fractional": [["Si", 0.0123, 0.9907, 0.4371], ["Si", 0.1962, 0.1948, 0.4551], ["Si", 0.9578, 0.4761, 0.4555], ["Si", 0.2549, 0.757, 0.4444], ["Si", 0.4579, 0.9765, 0.4506], ["Si", 0.7545, 0.2672, 0.4478], ["Si", 0.4888, 0.5049, 0.452], ["Si", 0.7933, 0.7973, 0.4491], ["Si", 0.1101, 0.3651, 0.4109], ["Si", 0.3614, 0.1252, 0.4048], ["Si", 0.1264, 0.8616, 0.3942], ["Si", 0.3724, 0.621, 0.402], ["Si", 0.6146, 0.3783, 0.4041], ["Si", 0.8746, 0.1298, 0.4025], ["Si", 0.6235, 0.8801, 0.4076], ["Si", 0.871, 0.6265, 0.4056], ["Si", 0.9988, 0.2523, 0.3578], ["Si", 0.2502, 0.9995, 0.3558], ["Si", 0.9932, 0.7389, 0.3555], ["Si", 0.2421, 0.4921, 0.361], ["Si", 0.495, 0.2474, 0.3594], ["Si", 0.7459, 0.0023, 0.3591], ["Si", 0.5022, 0.75, 0.3594], ["Si", 0.7455, 0.5012, 0.3593], ["Si", 0.125, 0.125, 0.3124], ["Si", 0.375, 0.375, 0.3124], ["Si", 0.125, 0.625, 0.3124], ["Si", 0.375, 0.875, 0.3124], ["Si", 0.625, 0.125, 0.3124], ["Si", 0.875, 0.375, 0.3124], ["Si", 0.625, 0.625, 0.3124], ["Si", 0.875, 0.875, 0.3124], ["Si", 0.0, 0.0, 0.2678], ["Si", 0.25, 0.25, 0.2678], ["Si", 0.0, 0.5, 0.2678], ["Si", 0.25, 0.75, 0.2678], ["Si", 0.5, 0.0, 0.2678], ["Si", 0.75, 0.25, 0.2678], ["Si", 0.5, 0.5, 0.2678], ["Si", 0.75, 0.75, 0.2678], ["Si", 0.125, 0.375, 0.2231], ["Si", 0.375, 0.125, 0.2231], ["Si", 0.125, 0.875, 0.2231], ["Si", 0.375, 0.625, 0.2231], ["Si", 0.625, 0.375, 0.2231], ["Si", 0.875, 0.125, 0.2231], ["Si", 0.625, 0.875, 0.2231], ["Si", 0.875, 0.625, 0.2231], ["Si", 0.0, 0.25, 0.1785], ["Si", 0.25, 0.0, 0.1785], ["Si", 0.0, 0.75, 0.1785], ["Si", 0.25, 0.5, 0.1785], ["Si", 0.5, 0.25, 0.1785], ["Si", 0.75, 0.0, 0.1785], ["Si", 0.5, 0.75, 0.1785], ["Si", 0.75, 0.5, 0.1785], ["Si", 0.125, 0.125, 0.1339], ["Si", 0.375, 0.375, 0.1339], ["Si", 0.125, 0.625, 0.1339], ["Si", 0.375, 0.875, 0.1339], ["Si", 0.625, 0.125, 0.1339], ["Si", 0.875, 0.375, 0.1339], ["Si", 0.625, 0.625, 0.1339], ["Si", 0.875, 0.875, 0.1339], ["Si", 0.0028, 0.0003, 0.0892], ["Si", 0.2478, 0.2527, 0.0884], ["Si", 0.0029, 0.5018, 0.0864], ["Si", 0.2516, 0.745, 0.0894], ["Si", 0.5096, 0.9982, 0.0885], ["Si", 0.7572, 0.2399, 0.0902], ["Si", 0.5005, 0.5026, 0.0887], ["Si", 0.7472, 0.7497, 0.0864], ["Si", 0.139, 0.3859, 0.0402], ["Si", 0.3786, 0.1246, 0.0477], ["Si", 0.1294, 0.8741, 0.0465], ["Si", 0.3788, 0.6292, 0.0418], ["Si", 0.6266, 0.3642, 0.0507], ["Si", 0.8817, 0.1211, 0.0422], ["Si", 0.6337, 0.8817, 0.0379], ["Si", 0.8679, 0.6199, 0.0412], ["Si", 0.9909, 0.2706, 0.0004], ["Si", 0.3021, 0.9586, 0.008], ["Si", 0.9883, 0.7657, 0.0016], ["Si", 0.2981, 0.4843, 0.9897], ["Si", 0.4896, 0.2619, 0.0031], ["Si", 0.7934, 0.9779, 0.9885], ["Si", 0.4607, 0.7968, 0.0002], ["Si", 0.7618, 0.4524, 0.0006], ["Ti", 0.013, 0.5875, 0.7815], ["Ti", 0.6553, 0.1488, 0.9129], ["O", 0.3447, 0.1995, 0.8108], ["O", 0.3389, 0.4588, 0.8245], ["Al", 0.5367, 0.3798, 0.9302], ["Ti", 0.8615, 0.4314, 0.5343], ["O", 0.6539, 0.6852, 0.7495], ["O", 0.8987, 0.0998, 0.6364], ["O", 0.3358, 0.8461, 0.6414], ["Ti", 0.4731, 0.9361, 0.6678], ["N", 0.9016, 0.8702, 0.9746], ["O", 0.6728, 0.1989, 0.4864], ["O", 0.5624, 0.0152, 0.7076], ["O", 0.1575, 0.5402, 0.753], ["O", 0.6971, 0.3123, 0.8912], ["O", 0.1121, 0.0033, 0.7931], ["Ti", 0.2975, 0.4342, 0.8906], ["Ti", 0.6654, 0.4159, 0.6636], ["Ti", 0.2814, 0.2422, 0.6714], ["O", 0.8576, 0.0193, 0.5446], ["O", 0.2119, 0.1253, 0.7093], ["O", 0.4025, 0.5956, 0.7208], ["O", 0.4826, 0.7184, 0.8494], ["Ti", 0.1306, 0.6801, 0.9133], ["Al", 0.4013, 0.1492, 0.8633], ["O", 0.3435, 0.8743, 0.4619], ["Al", 0.1607, 0.8532, 0.7721], ["Ti", 0.8945, 0.9166, 0.9062], ["O", 0.409, 0.969, 0.8706], ["O", 0.299, 0.4111, 0.6527], ["O", 0.9703, 0.745, 0.8982], ["O", 0.0015, 0.4427, 0.8131], ["O", 0.1611, 0.3342, 0.8779], ["Ti", 0.5706, 0.5622, 0.5919], ["Ti", 0.5664, 0.1527, 0.5287], ["O", 0.6828, 0.4623, 0.9538], ["O", 0.9465, 0.2892, 0.8925], ["O", 0.4585, 0.2587, 0.5558], ["N", 0.8119, 0.2772, 0.796], ["O", 0.7737, 0.8689, 0.674], ["O", 0.988, 0.9869, 0.7146], ["Ti", 0.7414, 0.563, 0.7763], ["Ti", 0.1199, 0.2383, 0.5669], ["Ti", 0.9274, 0.9453, 0.6637], ["Ti", 0.4846, 0.5464, 0.8366], ["O", 0.9658, 0.2273, 0.7137], ["O", 0.1056, 0.6121, 0.5836], ["O", 0.1051, 0.2552, 0.779], ["O", 0.9088, 0.8978, 0.4597], ["Al", 0.9828, 0.7241, 0.6053], ["O", 0.137, 0.0654, 0.564], ["N", 0.6328, 0.6129, 0.6473], ["Al", 0.84, 0.6564, 0.8778], ["Ti", 0.17, 0.9702, 0.8566], ["O", 0.2688, 0.8469, 0.8143], ["O", 0.1929, 0.6865, 0.4851], ["O", 0.5734, 0.6058, 0.4757], ["Ti", 0.2436, 0.5326, 0.6084], ["Ti", 0.4077, 0.7915, 0.5851], ["O", 0.4071, 0.429, 0.4874], ["O", 0.0718, 0.1978, 0.9623], ["N", 0.2865, 0.8802, 0.5543], ["Ti", 0.939, 0.3347, 0.7673], ["O", 0.0254, 0.7679, 0.7858], ["N", 0.0185, 0.8032, 0.5482], ["O", 0.208, 0.6278, 0.6632], ["O", 0.5725, 0.7236, 0.5636], ["N", 0.2363, 0.2196, 0.5096], ["Al", 0.0255, 0.4324, 0.8704], ["Al", 0.0837, 0.661, 0.5257], ["O", 0.5714, 0.1463, 0.8575], ["O", 0.2335, 0.1123, 0.8769], ["O", 0.214, 0.8368, 0.7208], ["O", 0.8328, 0.8848, 0.8529], ["Al", 0.1985, 0.7931, 0.6677], ["O", 0.9182, 0.6458, 0.6497], ["O", 0.7044, 0.6941, 0.9023], ["Al", 0.127, 0.9054, 0.5779], ["N", 0.7158, 0.5197, 0.5531], ["O", 0.1375, 0.2281, 0.6314], ["N", 0.465, 0.783, 0.9444], ["O", 0.2155, 0.8265, 0.8978], ["O", 0.8334, 0.3921, 0.6579], ["O", 0.633, 0.4736, 0.8159], ["N", 0.8939, 0.5121, 0.7413], ["Al", 0.5548, 0.632, 0.7049], ["N", 0.2481, 0.5326, 0.9391], ["O", 0.5334, 0.7954, 0.694], ["Ti", 0.0831, 0.1075, 0.7437], ["Al", 0.3401, 0.3411, 0.5278], ["Ti", 0.833, 0.1399, 0.581], ["Al", 0.8224, 0.3823, 0.9207], ["Ti", 0.9819, 0.2805, 0.6556], ["N", 0.5689, 0.2106, 0.9581], ["O", 0.1259, 0.5677, 0.8683], ["N", 0.455, 0.0408, 0.503], ["N", 0.0278, 0.0176, 0.8872], ["O", 0.5574, 0.897, 0.6174], ["N", 0.8477, 0.3696, 0.4744], ["N", 0.8386, 0.6487, 0.8147], ["O", 0.5615, 0.3998, 0.6125], ["Ti", 0.6598, 0.2854, 0.8227], ["Ti", 0.5366, 0.2295, 0.6198], ["O", 0.0571, 0.4213, 0.6718], ["N", 0.7665, 0.0287, 0.9353], ["N", 0.0667, 0.8593, 0.6346], ["O", 0.2972, 0.9961, 0.9565], ["N", 0.9829, 0.5342, 0.5078], ["Ti", 0.6331, 0.883, 0.7421], ["Al", 0.357, 0.8903, 0.9195], ["O", 0.6055, 0.4688, 0.72], ["N", 0.9476, 0.2833, 0.5715], ["N", 0.8759, 0.3593, 0.9791], ["N", 0.5953, 0.2652, 0.6768], ["Al", 0.4264, 0.8586, 0.8263], ["Al", 0.6636, 0.6545, 0.519], ["Ti", 0.6915, 0.7848, 0.6314], ["O", 0.405, 0.2956, 0.8952], ["O", 0.5626, 0.2641, 0.7773], ["Al", 0.8692, 0.8172, 0.8025], ["O", 0.3946, 0.1445, 0.6444], ["N", 0.4908, 0.5186, 0.8946], ["O", 0.23, 0.3882, 0.5686], ["N", 0.3411, 0.3374, 0.7292], ["Al", 0.5163, 0.3237, 0.7278], ["O", 0.5285, 0.8958, 0.7858], ["O", 0.8188, 0.8013, 0.593], ["Al", 0.864, 0.858, 0.5367], ["Ti", 0.0783, 0.1838, 0.9033], ["Ti", 0.27, 0.5149, 0.7068], ["O", 0.8919, 0.5085, 0.894], ["Al", 0.9281, 0.5181, 0.6806], ["N", 0.4195, 0.388, 0.9806], ["Al", 0.5487, 0.6857, 0.9058], ["Ti", 0.2703, 0.3225, 0.7873], ["N", 0.7606, 0.7741, 0.5017], ["N", 0.3818, 0.6155, 0.5912], ["Ti", 0.268, 0.0199, 0.5142], ["N", 0.6563, 0.1483, 0.5848], ["O", 0.0839, 0.6871, 0.9719], ["O", 0.7837, 0.8974, 0.7645], ["N", 0.1307, 0.0502, 0.468]]}, "structure_after_r2scan": {"lattice_angstrom": [[10.88, 0.0, 0.0], [0.0, 10.88, 0.0], [0.0, 0.0, 30.474]], "sites_fractional": [["Si", 0.0141, 0.9926, 0.4363], ["Si", 0.2007, 0.1965, 0.4538], ["Si", 0.9608, 0.4795, 0.4534], ["Si", 0.2571, 0.7597, 0.4433], ["Si", 0.4599, 0.9786, 0.4497], ["Si", 0.7564, 0.2692, 0.4467], ["Si", 0.4915, 0.5057, 0.4507], ["Si", 0.7959, 0.7989, 0.4482], ["Si", 0.1134, 0.367, 0.4101], ["Si", 0.3638, 0.1262, 0.4037], ["Si", 0.1282, 0.8632, 0.3933], ["Si", 0.3739, 0.6224, 0.4013], ["Si", 0.6154, 0.3783, 0.4032], ["Si", 0.8752, 0.1311, 0.4021], ["Si", 0.6254, 0.8811, 0.4071], ["Si", 0.872, 0.6288, 0.4046], ["Si", 0.9998, 0.2528, 0.3578], ["Si", 0.2517, 0.0007, 0.3555], ["Si", 0.9948, 0.7406, 0.3552], ["Si", 0.2437, 0.4936, 0.3604], ["Si", 0.496, 0.248, 0.3587], ["Si", 0.7472, 0.003, 0.3588], ["Si", 0.5033, 0.7511, 0.3592], ["Si", 0.7465, 0.5016, 0.359], ["Si", 0.125, 0.125, 0.3124], ["Si", 0.375, 0.375, 0.3124], ["Si", 0.125, 0.625, 0.3124], ["Si", 0.375, 0.875, 0.3124], ["Si", 0.625, 0.125, 0.3124], ["Si", 0.875, 0.375, 0.3124], ["Si", 0.625, 0.625, 0.3124], ["Si", 0.875, 0.875, 0.3124], ["Si", 0.0, 0.0, 0.2678], ["Si", 0.25, 0.25, 0.2678], ["Si", 0.0, 0.5, 0.2678], ["Si", 0.25, 0.75, 0.2678], ["Si", 0.5, 0.0, 0.2678], ["Si", 0.75, 0.25, 0.2678], ["Si", 0.5, 0.5, 0.2678], ["Si", 0.75, 0.75, 0.2678], ["Si", 0.125, 0.375, 0.2231], ["Si", 0.375, 0.125, 0.2231], ["Si", 0.125, 0.875, 0.2231], ["Si", 0.375, 0.625, 0.2231], ["Si", 0.625, 0.375, 0.2231], ["Si", 0.875, 0.125, 0.2231], ["Si", 0.625, 0.875, 0.2231], ["Si", 0.875, 0.625, 0.2231], ["Si", 0.0, 0.25, 0.1785], ["Si", 0.25, 0.0, 0.1785], ["Si", 0.0, 0.75, 0.1785], ["Si", 0.25, 0.5, 0.1785], ["Si", 0.5, 0.25, 0.1785], ["Si", 0.75, 0.0, 0.1785], ["Si", 0.5, 0.75, 0.1785], ["Si", 0.75, 0.5, 0.1785], ["Si", 0.125, 0.125, 0.1339], ["Si", 0.375, 0.375, 0.1339], ["Si", 0.125, 0.625, 0.1339], ["Si", 0.375, 0.875, 0.1339], ["Si", 0.625, 0.125, 0.1339], ["Si", 0.875, 0.375, 0.1339], ["Si", 0.625, 0.625, 0.1339], ["Si", 0.875, 0.875, 0.1339], ["Si", 0.003, 0.9999, 0.0892], ["Si", 0.2479, 0.2524, 0.0886], ["Si", 0.0012, 0.5016, 0.0863], ["Si", 0.2507, 0.7448, 0.0895], ["Si", 0.5102, 0.9983, 0.0888], ["Si", 0.7578, 0.2398, 0.0901], ["Si", 0.5009, 0.5017, 0.0889], ["Si", 0.7473, 0.7489, 0.0864], ["Si", 0.1363, 0.3841, 0.0403], ["Si", 0.3775, 0.1225, 0.0482], ["Si", 0.1277, 0.8733, 0.0463], ["Si", 0.3785, 0.6284, 0.0424], ["Si", 0.6265, 0.3633, 0.0504], ["Si", 0.8811, 0.1201, 0.0419], ["Si", 0.6329, 0.881, 0.0382], ["Si", 0.8648, 0.6179, 0.0404], ["Si", 0.9894, 0.2691, 0.0004], ["Si", 0.3001, 0.9573, 0.0087], ["Si", 0.9857, 0.7648, 0.0021], ["Si", 0.2935, 0.4821, 0.992], ["Si", 0.4889, 0.2595, 0.0038], ["Si", 0.7919, 0.9767, 0.9893], ["Si", 0.4594, 0.7962, 0.0017], ["Si", 0.7596, 0.4501, 0.9992], ["Ti", 0.0136, 0.5915, 0.7815], ["Ti", 0.6526, 0.1478, 0.9122], ["O", 0.344, 0.199, 0.81], ["O", 0.3385, 0.4604, 0.8228], ["Al", 0.5232, 0.3798, 0.9319], ["Ti", 0.8634, 0.4344, 0.5316], ["O", 0.655, 0.6815, 0.7507], ["O", 0.9047, 0.1042, 0.6353], ["O", 0.34, 0.8467, 0.641], ["Ti", 0.4781, 0.931, 0.6682], ["N", 0.8997, 0.8693, 0.974], ["O", 0.6786, 0.2006, 0.4864], ["O", 0.5626, 0.0145, 0.7079], ["O", 0.1548, 0.5526, 0.7504], ["O", 0.7066, 0.302, 0.8882], ["O", 0.1157, 0.0056, 0.7924], ["Ti", 0.2869, 0.4404, 0.8909], ["Ti", 0.6701, 0.4156, 0.6635], ["Ti", 0.279, 0.2471, 0.6703], ["O", 0.8575, 0.0172, 0.545], ["O", 0.2104, 0.1285, 0.7074], ["O", 0.4043, 0.598, 0.7186], ["O", 0.4808, 0.7186, 0.8502], ["Ti", 0.1298, 0.6779, 0.9149], ["Al", 0.3957, 0.1531, 0.8643], ["O", 0.3451, 0.8775, 0.4608], ["Al", 0.1608, 0.8542, 0.7721], ["Ti", 0.8903, 0.9153, 0.9071], ["O", 0.4041, 0.9681, 0.8716], ["O", 0.3005, 0.4152, 0.6512], ["O", 0.971, 0.7418, 0.8972], ["O", 0.0079, 0.4452, 0.8121], ["O", 0.1594, 0.3314, 0.8772], ["Ti", 0.5756, 0.5652, 0.5914], ["Ti", 0.5701, 0.1548, 0.5281], ["O", 0.6802, 0.4558, 0.9519], ["O", 0.9466, 0.2867, 0.8911], ["O", 0.4627, 0.2618, 0.555], ["N", 0.8083, 0.2936, 0.7949], ["O", 0.7818, 0.8723, 0.6717], ["O", 0.9911, 0.988, 0.7144], ["Ti", 0.7423, 0.5591, 0.778], ["Ti", 0.1212, 0.2411, 0.5648], ["Ti", 0.9344, 0.9497, 0.6631], ["Ti", 0.481, 0.5476, 0.8379], ["O", 0.9608, 0.2248, 0.7149], ["O", 0.1084, 0.613, 0.582], ["O", 0.1072, 0.2593, 0.777], ["O", 0.9119, 0.8984, 0.4583], ["Al", 0.988, 0.7249, 0.6047], ["O", 0.1415, 0.0677, 0.5621], ["N", 0.6384, 0.6153, 0.6471], ["Al", 0.8407, 0.654, 0.8786], ["Ti", 0.1696, 0.9667, 0.8583], ["O", 0.2662, 0.8434, 0.8148], ["O", 0.1961, 0.6889, 0.484], ["O", 0.5772, 0.6067, 0.4738], ["Ti", 0.2468, 0.5347, 0.6073], ["Ti", 0.4117, 0.7934, 0.5845], ["O", 0.4099, 0.4301, 0.4861], ["O", 0.0703, 0.196, 0.9622], ["N", 0.2915, 0.8828, 0.554], ["Ti", 0.9397, 0.3409, 0.7663], ["O", 0.0229, 0.7718, 0.785], ["N", 0.0239, 0.8059, 0.5472], ["O", 0.2103, 0.6305, 0.6612], ["O", 0.5755, 0.7239, 0.5621], ["N", 0.2408, 0.2221, 0.5081], ["Al", 0.0252, 0.4291, 0.8699], ["Al", 0.0863, 0.663, 0.5245], ["O", 0.5641, 0.1485, 0.8574], ["O", 0.2306, 0.112, 0.8769], ["O", 0.2151, 0.8399, 0.7206], ["O", 0.8312, 0.8857, 0.853], ["Al", 0.2019, 0.7952, 0.6676], ["O", 0.9268, 0.6448, 0.6492], ["O", 0.7037, 0.6927, 0.9017], ["Al", 0.1304, 0.9085, 0.5771], ["N", 0.7183, 0.5211, 0.5517], ["O", 0.1348, 0.2332, 0.6296], ["N", 0.4645, 0.7823, 0.9453], ["O", 0.2163, 0.823, 0.8994], ["O", 0.8402, 0.3925, 0.6571], ["O", 0.6269, 0.4725, 0.8164], ["N", 0.8941, 0.5136, 0.7414], ["Al", 0.5593, 0.6307, 0.7054], ["N", 0.2458, 0.5311, 0.9406], ["O", 0.5388, 0.7944, 0.6951], ["Ti", 0.0862, 0.1091, 0.7444], ["Al", 0.3437, 0.3432, 0.5269], ["Ti", 0.8365, 0.1413, 0.5798], ["Al", 0.8217, 0.3784, 0.9199], ["Ti", 0.984, 0.2792, 0.6585], ["N", 0.5641, 0.2122, 0.9565], ["O", 0.1317, 0.562, 0.8694], ["N", 0.4567, 0.0439, 0.502], ["N", 0.0278, 0.0134, 0.8874], ["O", 0.5628, 0.8945, 0.6174], ["N", 0.8485, 0.3756, 0.4715], ["N", 0.8393, 0.6481, 0.815], ["O", 0.5702, 0.4018, 0.612], ["Ti", 0.6562, 0.2878, 0.8226], ["Ti", 0.5381, 0.2324, 0.6189], ["O", 0.0626, 0.4182, 0.6759], ["N", 0.7644, 0.0286, 0.9356], ["N", 0.071, 0.8618, 0.6338], ["O", 0.2958, 0.9969, 0.9571], ["N", 0.9848, 0.5369, 0.506], ["Ti", 0.6296, 0.8834, 0.744], ["Al", 0.3561, 0.8896, 0.9211], ["O", 0.6059, 0.468, 0.7187], ["N", 0.9488, 0.283, 0.5656], ["N", 0.8752, 0.358, 0.9783], ["N", 0.599, 0.2658, 0.6759], ["Al", 0.4225, 0.8583, 0.828], ["Al", 0.6658, 0.6553, 0.5175], ["Ti", 0.6996, 0.7841, 0.6307], ["O", 0.3971, 0.3005, 0.8949], ["O", 0.5629, 0.2623, 0.7761], ["Al", 0.8674, 0.8179, 0.8029], ["O", 0.3927, 0.1542, 0.6421], ["N", 0.4859, 0.5197, 0.8957], ["O", 0.2324, 0.3913, 0.5668], ["N", 0.341, 0.3409, 0.7281], ["Al", 0.5167, 0.323, 0.727], ["O", 0.5236, 0.8955, 0.7868], ["O", 0.8232, 0.7935, 0.5911], ["Al", 0.868, 0.8566, 0.536], ["Ti", 0.0759, 0.1819, 0.9035], ["Ti", 0.271, 0.5176, 0.706], ["O", 0.892, 0.5052, 0.8931], ["Al", 0.9347, 0.5189, 0.6811], ["N", 0.4145, 0.3852, 0.9824], ["Al", 0.5484, 0.6852, 0.9072], ["Ti", 0.2721, 0.3231, 0.7874], ["N", 0.7639, 0.7745, 0.5007], ["N", 0.3869, 0.6173, 0.5903], ["Ti", 0.271, 0.0219, 0.5132], ["N", 0.6592, 0.1513, 0.5841], ["O", 0.0809, 0.685, 0.9722], ["O", 0.7822, 0.8965, 0.7641], ["N", 0.1321, 0.0542, 0.4667]]}, "definitions": "The barrier for holes is the channel's valence edge less the insulator's, and that for electrons is the insulator's conduction edge less the channel's. By our own rule, the glass's valence edge passes over one filled level for every 20 anions, which in oxides usually puts it 0.2 to 0.7 eV under the highest, and with nitrogen can put it further. Its conduction edge passes over up to as many empty levels that are spread over fewer than ten atoms.", "notes_on_the_results": {"why_null": "Most of this design's stacks have no gap, so charge can cross their interfaces and pin the line-up. The mean barriers are left null, as are those of each stack with no gap."}, "run_times": ["r²SCAN and HSE06 on the channel's crystal in our DFT code (8 atoms): 26 s on 16 vCPUs (Intel Xeon).", "melt, quench and vibrations of the glass with PET-MAD, 6 runs (115 atoms): 2,040 to 2,178 s each on 4 vCPUs (AMD EPYC).", "r²SCAN relaxation of the glass in our DFT code, 6 runs (115 atoms): 214 to 501 s each on 16 vCPUs (AMD EPYC, Intel Xeon).", "levels of the glass in our DFT code, once with HSE06 and twice with dielectric-dependent PBE0, 6 runs (115 atoms): 278 to 1,029 s each on 16 vCPUs (AMD EPYC, Intel Xeon).", "melt and quench of the insulator on the channel with PET-MAD, 10 runs (230 atoms): 605 to 1,536 s each on 16 vCPUs (AMD EPYC, Intel Xeon).", "r²SCAN relaxation of the stack in our DFT code, 10 runs (230 atoms): 121 to 441 s each on 16 vCPUs (AMD EPYC, Intel Xeon)."]}